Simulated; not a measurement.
{"formula": "ZrVCl6", "space_group": "P-31c", "property": "magnetocrystalline anisotropy and orbital moments", "method": {"name": "r²SCAN with spin–orbit coupling, in the projected form, by second variation", "program": "dft", "known_error": "On insulators with first-row d³ or high-spin d⁵ ions in our tests, it missed the measured anisotropy by up to 0.35 meV per magnetic atom. On eight of those in the DFT code, second variation missed by up to 0.13 meV, which was half of that crystal's measured value, and gave the wrong sign for one with a tiny anisotropy. r²SCAN has no unique form for spins that can tilt. On 60 random magnets with small cells, in the DFT code but with older PAW data and coarser k-meshes, the spin–orbit part in its multicollinear form, which we trust less, differed from the projected form's by a median of 21%, and had the other sign for 6. In the projected form, second variation came within 10% of self-consistent runs for 56 of the 58 of those that had both."}, "notes": ["These values belong to the calculated collinear order, which may well not be the real one, and another order would have others.", "In the calculated order, spins are opposed in all of the V–V pairs at 5.87 Å and in none at 6.23 Å. The real crystal's pattern can be another.", "The anisotropy is for 0 K, and includes the dipolar energy. We haven't tested the orbital moments against measurements.", "The remaining notes are on the crystal's structure and ground state.", "In our tests on five chlorides and bromides, the gap in r²SCAN with a U was up to 1.5 eV too narrow.", "r²SCAN+U+rVV10 can choose the wrong magnetic order, or give one to a crystal that really has none."], "caution": "Some of these results are doubtful; see the notes after them.", "structure": {"cell": {"a": 6.227, "c": 11.737}, "sites": [["Zr", "2c", "1/3", "2/3", 0.25], ["V", "2a", 0, 0, 0.25], ["Cl", "12i", 0.0141, 0.3343, 0.1289]], "relaxed_in": "r²SCAN+U+rVV10 (U = 1 eV on V)", "starting_structure": "a calculated one, made by putting other elements into a structure from the Materials Project or the Crystallography Open Database and relaxing it with the learned potential PET-OMat"}, "values": {"anisotropy_constant_MJ_per_m3": -0.015, "anisotropy_energy_meV_per_magnetic_atom": -0.018, "easy_plane_at_right_angles_to": "c", "direction_is_clear_of_the_known_error": false, "orbital_moments_μB": {"spins along c": {"Zr": -0.001, "V": -0.023}, "spins along [1 −1 0]": {"Zr": -0.003, "V": -0.022}}}, "ground_state": {"method": "r²SCAN+U+rVV10", "program": "dft", "energy_above_hull_meV_per_atom": 0, "magnetic_order": "antiferromagnetic", "kind_of_order_is_decided_in_this_method": false}, "notes_on_the_results": {"notes": ["Spin–orbit coupling is added to the collinear state by second variation. In r²SCAN the spin moments within atomic spheres are Zr ±0.04, V ±2.41 μB. This calculation leaves out the U, so its moments and gap differ from the ground state's. Without spin–orbit coupling, and on a rough k-mesh, the gap is about 1.5 eV.", "The spins come out lying in the plane at right angles to c. Along c they cost 0.0184 meV per magnetic atom more, so K = −0.0149 MJ/m³. K is less than semilocal functionals usually miss by in an insulator, so which direction is easier isn't settled.", "In meV per magnetic atom, the energy along [1 −1 0] less that along c is made of −0.0008 from spin–orbit coupling in second variation and −0.0175 from the dipolar fields between the atoms (without a sample's shape). Half the change in each element's spin–orbit energy is Zr −0.0144, V +0.0101, Cl +0.0034. That splits what two elements cause together equally between them, and would add up to the first part if second order were exact.", "Orbital moments are means over a site's atoms, projected on orthogonalised (Löwdin) atomic orbitals, in second variation, and positive where parallel to the atom's spin.", "The elements' parts nearly cancel, so second variation may be far off a self-consistent result.", "The dipolar part is summed over the spin density of the run without spin–orbit coupling. It leaves out each atom's field on itself, taking an atom to be all the points that lie nearest to it. With touching spheres as the atoms, it would be −0.0169 meV per magnetic atom, in place of −0.0175.", "In its projected form, r²SCAN sees the spin density only along the direction that is being tested, so a tilt of the spins away from that direction has no exchange field.", "The finest k-mesh has 256 points, with a smearing of 0.05 eV. The directions are compared by their free energies at that smearing. The PAW data and the cutoff, of 429 eV, are the defaults of the DFT code.", "The remaining notes are on the crystal's structure and ground state.", "The magnetic order is undecided, since the lowest states are too close to rank with confidence.", "The gap depends on the order: in r²SCAN+U+rVV10 and on the same k-points, another state, with a net moment of 3.0 μB per formula unit, has a gap that is 0.07 eV narrower."]}, "run_times": {"this_property": ["r²SCAN single point (16 atoms, 32 k-points, spin-polarised): 19 s on 4 vCPUs (Intel Xeon).", "NumPy and SciPy, dipolar sum over the spin density: 16 s on 4 vCPUs (Intel Xeon).", "r²SCAN single point with force-theorem magnetic anisotropy, continued from the converged state, 2 runs (16 atoms, 32 k-points, spin-polarised): 44 s and 2.0 min (256-point k-mesh for the non-self-consistent bands) on 4 vCPUs (Intel Xeon).", "Together these used 13 vCPU-minutes."]}}